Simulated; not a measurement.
{"formula": "Co2V2O5(SeO3)2", "space_group": "P2_1/m", "property": "Bader charges", "method": {"name": "r²SCAN+U (U = 2.3 eV on Co and 1 eV on V), with Bader's analysis of the density", "program": "our DFT code", "known_error": "In our tests on over 100 crystals, our DFT code's and VASP's mean charges of an element differed by 0.01 e in the median, and by about 0.3 e at most, in perchlorates, where our DFT code's match a calculation with all the electrons."}, "notes": ["Sites are numbered by element in the order of the structure's list, and are given only where an element's atoms differ by 0.05 e or more.", "A Bader charge is not an oxidation state: in a salt it's usually smaller, and in an alloy it also counts how the atoms share the space.", "Our own script averages the atoms' charges, and gives any maximum of the density on a bond between two like atoms of a non-metal or metalloid to those atoms.", "The remaining notes are on the crystal's structure and ground state.", "In our tests on oxides, the gap in r²SCAN with a U missed measured ones by 0.5 eV on average, and was about as often too wide as too narrow.", "r²SCAN+U can choose the wrong magnetic order, or give one to a crystal that really has none."], "values": {"mean_charges_e": {"Co": 1.5, "V": 2.28, "Se": 2.12, "O": -1.07}, "charges_of_unlike_sites_e": {"O1": -1.17, "O2": -1.07, "O3": -1.13, "O4": -1.17, "O5": -0.96, "O6": -0.91, "O7": -1.16}, "mean_basin_volumes_Å3": {"Co": 9.3, "V": 7.4, "Se": 14.8, "O": 14.4}}, "structure": {"cell": {"a": 4.795, "b": 8.866, "c": 10.635, "beta": 101.12}, "sites": [["Co", "4f", 0.042, 0.07, 0.3663], ["V", "4f", 0.4642, 0.5617, 0.1495], ["Se", "2e", 0.6112, 0.25, 0.5499], ["Se", "2e", 0.8607, 0.25, 0.1016], ["O", "2e", 0.3121, 0.25, 0.4328], ["O", "2e", 0.682, 0.25, 0.8511], ["O", "2e", 0.8296, 0.25, 0.2553], ["O", "4f", 0.2121, 0.5973, 0.496], ["O", "4f", 0.2335, 0.041, 0.2082], ["O", "4f", 0.2495, 0.0764, 0.7395], ["O", "4f", 0.3741, 0.6002, 0.9525]], "relaxed_in": "r²SCAN+U (U = 2.3 eV on Co and 1 eV on V)", "starting_structure": "a measured one from the Crystallography Open Database"}, "ground_state": {"method": "r²SCAN+U", "program": "our DFT code", "energy_above_hull_meV_per_atom": 0, "magnetic_order": "antiferromagnetic"}, "run_times": {"this_property": ["Our DFT code, r²SCAN+U single point with Bader charges (68 atoms, 48 k-points, spin-polarised): 2.3 min on 16 vCPUs (AMD EPYC)."]}}